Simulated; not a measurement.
{"formula": "C15H10BrClO3S", "space_group": "P-1", "property": "electric field gradients and quadrupole couplings", "method": {"name": "r²SCAN+rVV10", "program": "dft", "known_error": "In our tests on 74 crystals, 83 quadrupole couplings of various elements lay typically 10% from the measured ones, and within 25% four times in five, though small ones can be far off."}, "notes": ["The gradients are for atoms at rest. Vzz is the tensor's principal value of largest size. A coupling is the size of eQVzz/h, for the isotope's tabulated quadrupole moment Q (Stone, IAEA, INDC(NDS)-0833, 2021). A site's number counts its element's sites in the structure's order.", "Our tests had no ²H. Where water or a CH₃, NH₃ or NH₄ group turns, a measured coupling is an average, and can be far smaller.", "The remaining notes are on the crystal's structure and ground state.", "In a crystal of molecules, the gap in r²SCAN+rVV10 was typically 35 to 45% narrower than by G₀W₀ in our tests."], "caution": "Some of these results are doubtful; see the notes after them.", "values": {"sites": {"C1": {"Vzz_1e21_V_per_m2": -3.52, "asymmetry": 0.25}, "C2": {"Vzz_1e21_V_per_m2": 2.39, "asymmetry": 0.19}, "C3": {"Vzz_1e21_V_per_m2": 2.11, "asymmetry": 0.25}, "C4": {"Vzz_1e21_V_per_m2": 2.71, "asymmetry": 0.18}, "C5": {"Vzz_1e21_V_per_m2": 2.75, "asymmetry": 0.22}, "C6": {"Vzz_1e21_V_per_m2": -3.4, "asymmetry": 0.76}, "C7": {"Vzz_1e21_V_per_m2": -3.32, "asymmetry": 0.91}, "C8": {"Vzz_1e21_V_per_m2": 1.28, "asymmetry": 0.41}, "C9": {"Vzz_1e21_V_per_m2": -3.84, "asymmetry": 0.17}, "C10": {"Vzz_1e21_V_per_m2": 3.19, "asymmetry": 0.17}, "C11": {"Vzz_1e21_V_per_m2": 3.1, "asymmetry": 0.17}, "C12": {"Vzz_1e21_V_per_m2": 1.93, "asymmetry": 0.64}, "C13": {"Vzz_1e21_V_per_m2": 2.13, "asymmetry": 0.32}, "C14": {"Vzz_1e21_V_per_m2": -2.05, "asymmetry": 0.25}, "C15": {"Vzz_1e21_V_per_m2": 1.23, "asymmetry": 0.13}, "H1": {"Vzz_1e21_V_per_m2": 2.89, "asymmetry": 0.06, "isotope": "2H", "quadrupole_coupling_size_MHz": 0.2, "highest_NQR_line_MHz": 0.153}, "H2": {"Vzz_1e21_V_per_m2": 2.94, "asymmetry": 0.07, "isotope": "2H", "quadrupole_coupling_size_MHz": 0.203, "highest_NQR_line_MHz": 0.156}, "H3": {"Vzz_1e21_V_per_m2": 2.9, "asymmetry": 0.06, "isotope": "2H", "quadrupole_coupling_size_MHz": 0.201, "highest_NQR_line_MHz": 0.153}, "H4": {"Vzz_1e21_V_per_m2": 2.85, "asymmetry": 0.06, "isotope": "2H", "quadrupole_coupling_size_MHz": 0.197, "highest_NQR_line_MHz": 0.151}, "H5": {"Vzz_1e21_V_per_m2": 2.75, "asymmetry": 0.03, "isotope": "2H", "quadrupole_coupling_size_MHz": 0.19, "highest_NQR_line_MHz": 0.144}, "H6": {"Vzz_1e21_V_per_m2": 2.76, "asymmetry": 0.05, "isotope": "2H", "quadrupole_coupling_size_MHz": 0.191, "highest_NQR_line_MHz": 0.146}, "H7": {"Vzz_1e21_V_per_m2": 2.86, "asymmetry": 0.04, "isotope": "2H", "quadrupole_coupling_size_MHz": 0.197, "highest_NQR_line_MHz": 0.15}, "H8": {"Vzz_1e21_V_per_m2": 2.85, "asymmetry": 0.04, "isotope": "2H", "quadrupole_coupling_size_MHz": 0.197, "highest_NQR_line_MHz": 0.15}, "H9": {"Vzz_1e21_V_per_m2": 2.78, "asymmetry": 0.03, "isotope": "2H", "quadrupole_coupling_size_MHz": 0.192, "highest_NQR_line_MHz": 0.146}, "H10": {"Vzz_1e21_V_per_m2": 2.89, "asymmetry": 0.06, "isotope": "2H", "quadrupole_coupling_size_MHz": 0.2, "highest_NQR_line_MHz": 0.153}, "O1": {"Vzz_1e21_V_per_m2": 14.2, "asymmetry": 0.27, "isotope": "17O", "quadrupole_coupling_size_MHz": 8.79, "highest_NQR_line_MHz": 2.6}, "O2": {"Vzz_1e21_V_per_m2": 11.9, "asymmetry": 0.24, "isotope": "17O", "quadrupole_coupling_size_MHz": 7.39, "highest_NQR_line_MHz": 2.19}, "O3": {"Vzz_1e21_V_per_m2": 11.9, "asymmetry": 0.24, "isotope": "17O", "quadrupole_coupling_size_MHz": 7.39, "highest_NQR_line_MHz": 2.19}, "S": {"Vzz_1e21_V_per_m2": 1.37, "asymmetry": 0.13, "isotope": "33S", "quadrupole_coupling_size_MHz": 2.29, "highest_NQR_line_MHz": 1.15}, "Br": {"Vzz_1e21_V_per_m2": 75.9, "asymmetry": 0.08, "isotope": "79Br", "quadrupole_coupling_size_MHz": 566, "highest_NQR_line_MHz": 283}, "Cl": {"Vzz_1e21_V_per_m2": 34.8, "asymmetry": 0.11, "Vzz_axis": "towards a neighbouring C", "isotope": "35Cl", "quadrupole_coupling_size_MHz": 68.7, "highest_NQR_line_MHz": 34.4}}}, "structure": {"cell": {"a": 7.007, "b": 10.287, "c": 10.934, "alpha": 70.04, "beta": 88.68, "gamma": 70.66}, "sites": [["C", "2i", 0.1138, 0.384, 0.2936], ["C", "2i", 0.1168, 0.1606, 0.8685], ["C", "2i", 0.1552, 0.1277, 0.7553], ["C", "2i", 0.1772, 0.4251, 0.3898], ["C", "2i", 0.1763, 0.4226, 0.1686], ["C", "2i", 0.2037, 0.0474, -0.0151], ["C", "2i", 0.2768, 0.9862, 0.7629], ["C", "2i", 0.297, 0.9088, 0.333], ["C", "2i", 0.2981, 0.9226, 0.1947], ["C", "2i", 0.3069, 0.5059, 0.3608], ["C", "2i", 0.3066, 0.5032, 0.1399], ["C", "2i", 0.3271, 0.9055, -0.0063], ["C", "2i", 0.3655, 0.8729, 0.8799], ["C", "2i", 0.3723, 0.5434, 0.2364], ["C", "2i", 0.3874, 0.8269, 0.1314], ["H", "2i", 0.0272, 0.2703, 0.865], ["H", "2i", 0.0935, 0.2121, 0.6606], ["H", "2i", 0.1292, 0.3936, 0.487], ["H", "2i", 0.1269, 0.3892, 0.0947], ["H", "2i", 0.1479, 0.9108, 0.3662], ["H", "2i", 0.3243, 1.0025, 0.3446], ["H", "2i", 0.3576, 0.5374, 0.4357], ["H", "2i", 0.3561, 0.5333, 0.0429], ["H", "2i", 0.4132, 0.807, 0.3934], ["H", "2i", 0.4617, 0.7654, 0.8819], ["O", "2i", 0.1866, 0.0568, 0.1069], ["O", "2i", 0.339, 0.393, 0.8989], ["O", "2i", 0.3594, 0.3788, 0.6748], ["S", "2i", 0.4585, 0.3565, 0.7982], ["Br", "2i", 0.0588, 0.7292, 0.6655], ["Cl", "2i", 0.3228, 0.9517, 0.6178]], "relaxed_in": "r²SCAN+rVV10", "starting_structure": "a measured one from the Crystallography Open Database"}, "ground_state": {"method": "r²SCAN+rVV10", "program": "dft", "energy_above_hull_meV_per_atom": 271, "magnetic_order": "none"}, "notes_on_the_results": {"notes": ["By Löwdin's projections, Cl's p orbital along the axis of Vzz holds 1.28 electrons, and the two across it 1.94 each on average. These counts move charge from anions to cations, so they compare only between sites with like neighbours, and to about 0.03 electron. In our tests such counts followed large changes of a gradient, but not always those of about 10%.", "Where the asymmetry is near 1, Vzz's sign and axis say little."]}, "run_times": {"this_property": ["r²SCAN+rVV10 single point with electric field gradients (62 atoms, 72 k-points): 33 s on 16 vCPUs (Intel Xeon).", "r²SCAN+rVV10 single point (62 atoms, 72 k-points): 93 s on 16 vCPUs (Intel Xeon).", "Together these used 34 vCPU-minutes."]}}